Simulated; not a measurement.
{"formula": "AgAuBr3", "space_group": "P-1", "property": "orbital make-up of the electronic states", "method": {"name": "r²SCAN+rVV10, with Löwdin's projections of the states", "program": "our DFT code", "known_error": "In our tests on 61 crystals, our DFT code and VASP agreed within 0.05 eV on a centre and 1 point on a share nine times in ten, but another choice of orbitals often changes a share by 10 to 60% of itself, and typically moves a centre by 0.1 eV, or by 0.3 for an early metal's d and 0.7 for a metal's p."}, "notes": ["Our DFT code projects the states on free atoms' orbitals, made orthogonal by Löwdin's method, and our own script averages over energy, so counts and shares are approximate.", "A shell's centre is the mean energy of the middle 80% of its filled states, over all its element's atoms, and its marks are the means around their 10% and 90% points. Its count includes its share of the bonds, so a formally empty shell has one too.", "Energies are from the Fermi level, and states are counted down to −12 eV, or −17 for Br 4p. A shell may have gaps between its marks, so its centre is a mean and needn't be a level. Weight in a distant band can pull a mark far out, and the centre too.", "Densities of states are of both spins, and are converged to about 5%, except beside narrow peaks and in dips. Those at the Fermi level are averaged over about 0.1 eV, so beside a steep edge they take in its tail.", "The rest of the states lies in shells that aren't named, such as most elements' outer s, or in no orbital, as between the atoms. Most metals' empty p shells aren't projected on, so their neighbours' counts and shares take in part of that weight.", "These states are calculated without spin–orbit coupling, which would split Au 5d and Br 4p.", "The remaining notes are on the crystal's structure and ground state.", "Without a U, r²SCAN+rVV10 can turn an insulating oxide or halide with moments into a metal.", "r²SCAN+rVV10 can give a metal moments that are too large, or that the real one lacks, and can choose the wrong order."], "caution": "The crystal's structure or ground state is in some doubt; see the notes after the results.", "values": {"filled_shells": {"Ag 4d": {"electrons_per_atom": 9.9, "centre_eV": -3.1, "lower_mark_eV": -4.4, "upper_mark_eV": -1.6}, "Au 5d": {"electrons_per_atom": 9.5, "centre_eV": -3.68, "lower_mark_eV": -5.6, "upper_mark_eV": -1.7}, "Br 4p": {"electrons_per_atom": 5.4, "centre_eV": -3.23, "lower_mark_eV": -5.6, "upper_mark_eV": -1.1}}, "states_at_the_fermi_level_per_eV_per_atom": 0.24, "mean_states_per_eV_per_atom_in_ranges_from_the_fermi_level": {"−1.5 to 0 eV": 0.57, "−0.3 to 0 eV": 0.37, "0 to 0.3 eV": 0.35, "0 to 1.5 eV": 0.13}, "shares_at_the_fermi_level_percent": {"Br 4p": 59, "Au 5d": 28, "Ag 4d": 8, "the rest": 5}, "states_at_the_fermi_level_per_eV_per_atom_of_its_element": {"Ag 4d": 0.098, "Au 5d": 0.33, "Br 4p": 0.23}}, "structure": {"cell": {"a": 6.698, "b": 7.223, "c": 6.885, "alpha": 87.91, "beta": 66.19, "gamma": 64.76}, "sites": [["Ag", "2i", 0.1664, 0.4811, 0.1556], ["Au", "2i", 0.1804, 0.9816, 0.6757], ["Br", "2i", 0.0122, 0.7655, 0.5671], ["Br", "2i", 0.3062, 0.2374, 0.7649], ["Br", "2i", 0.37, 0.7128, 0.8835]], "relaxed_in": "r²SCAN+rVV10", "starting_structure": "a calculated one from the Alexandria database"}, "ground_state": {"method": "r²SCAN+rVV10", "program": "our DFT code", "energy_above_hull_meV_per_atom": 78, "magnetic_order": "antiferromagnetic", "kind_of_order_is_decided_in_this_method": false}, "notes_on_the_results": {"notes": ["Within 1.5 eV of the Fermi level the density of states, per eV and atom and averaged over about 0.1 eV, is highest (1.22) at the lower end of that range. Unaveraged, it is under 0.002, as in a gap or a very light band, from about +0.53 to +1.58 eV.", "The remaining notes are on the crystal's structure and ground state.", "The magnetic order is undecided, since the lowest states are too close to rank with confidence."]}, "run_times": {"this_property": ["Our DFT code, r²SCAN+rVV10 single point with density of states (10 atoms, 252 k-points, 1,320-point k-mesh for the density of states, spin-polarised): 11 min on 16 vCPUs (Intel Xeon)."]}}